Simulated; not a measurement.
{"formula": "HgCd2O3", "space_group": "R-3m", "property": "doping limits", "method": {"name": "r²SCAN supercells of the charged native defects, at one k-point, corrected for their size, and set against HSE06's band edges", "program": "VASP 6.6.1, with our DFT code for the band edges and the permittivity, and pydefect 0.10.1 for the correction", "known_error": "Where two crystals' limits differed by 0.75 eV or more, the one with the lower value had reached the higher measured carrier density in 26 of 26 p-type pairs, mostly against three oxides, and 36 of 47 n-type ones, and in wide gaps the limits can be too hopeful by 0.7 eV or more."}, "notes": ["The limits are from vacancies of Hg, Cd and O; interstitial Hg, Cd and O; the antisites O on Hg, O on Cd, Hg on O and Cd on O. Net charges are in brackets, with any spin. With its electrons paired, each is taken at its usual charges, or, if it has none, at growing charges of both signs, up to one that is too great for it, and beyond 4 only as far as its ions' full charges lead. Unpaired electrons are tried where one of those states has a level for them. A listed state needn't be the defect's stable one anywhere in the gap, and at a high charge may include carriers that the host traps beside it. The supercell has 54 atoms, and its images lie 10.3 Å apart. There, at one mean-value k-point, away from Γ, VASP relaxed 61 defect structures with PBEsol, and then, with r²SCAN, each defect's best at each charge that it held. A relaxation stops, often at its first step in the second functional, once it is predicted to gain under 4 meV more in the first or 8 meV in the second, and that gain is counted. One that runs out of steps may have up to 50 meV left. The size correction (after Kumagai and Oba) uses a static permittivity of 11.8 to 12.6 by axis.", "A limit is the Fermi level at which the first of these native defects costs nothing, and says nothing of whether a dopant dissolves or is shallow.", "The remaining notes are on the crystal's structure and ground state.", "The gap of an oxide of Zn, Cd, In or tetravalent Sn in r²SCAN is often half the real one."], "values": {"host_band_gap_eV": 1.31, "p_type_limit_above_valence_band_eV": 0.51, "n_type_limit_below_conduction_band_eV": -1.42, "growth_for_these_limits": "the one that needs the least gas"}, "structure": {"cell": {"a": 3.42, "c": 26.827}, "sites": [["Hg", "3a", 0, 0, 0], ["Cd", "6c", 0, 0, 0.2161], ["O", "3b", 0, 0, 0.5], ["O", "6c", 0, 0, 0.0736]], "relaxed_in": "r²SCAN", "starting_structure": "a calculated one from the Alexandria database"}, "ground_state": {"method": "r²SCAN", "program": "our DFT code", "energy_above_hull_meV_per_atom": 7, "magnetic_order": "none"}, "notes_on_the_results": {"notes": ["Aligned by the mean electrostatic potential, HSE06's valence-band top lies 0.66 eV below r²SCAN's, and its conduction-band bottom 0.26 eV above r²SCAN's, whose gap is 0.39 eV with the supercell's settings. These values leave out spin–orbit coupling, which widens the ground state's gap by 0.03 eV. The chemical potentials are bounded by the crystal's competing phases, calculated in our DFT code with r²SCAN at 0 K, and by O₂ at 1000 K and 1 bar, with free energies from CODATA and the NIST-JANAF tables. Any lower form of its own formula is ignored. These energies put the crystal 7 meV per atom above its competing phases of other formulas, which is within the functional's error, so it is taken as level with them, which narrows the chemical potentials' range or fixes them.", "p-type limit: 0.51 eV, counted from the valence-band top into the gap. With the Fermi level there, the O vacancy (2+) costs nothing. This is with chemical potentials, counted from the elements at 0 K, of 0.00 eV for Hg, −1.61 eV for Cd and −0.90 eV for O, in equilibrium with elemental Hg, solid CdO from the Materials Project and solid HgCdO₂ from the Materials Project. By these energies the crystal can't form from O₂ at 1000 K and 1 bar (−1.10 eV for O), so the growth that needs the least of that gas is taken, whether or not it is the best. For p-type doping it is usually the worst.", "In that growth, with the Fermi level at the valence-band top, the formation energies, in the order in which the donors would pin it, are −1.02 eV for the O vacancy (2+), 0.46 eV for Hg on O (2+), 1.27 eV for interstitial Cd (2+), 1.27 eV for Cd on O (2+), 1.33 eV for interstitial Hg (2+), 3.60 eV for Cd on O (4+), 2.86 eV for Cd on O (3+, spin 1/2), 1.91 eV for O on Hg (+, spin 1/2) and 2.18 eV for interstitial Hg (+, spin 1/2). Where a defect costs more at a greater charge, by these energies it never takes that charge with the Fermi level in the gap. Around the O vacancy (2+), its 6 nearest Cd (at first 2.38 Å away) move about 0.15 Å outwards.", "n-type limit: −1.42 eV, counted from the conduction-band bottom into the gap, and so inside the band. Only with the Fermi level there would interstitial O (2−) cost nothing. This is in the same growth.", "In that growth, with the Fermi level at the conduction-band bottom, the formation energies, in the order in which the acceptors would pin it, are 2.83 eV for interstitial O (2−), 2.84 eV for the Hg vacancy (2−), 2.92 eV for the Cd vacancy (2−), 4.16 eV for O on Hg (2−), 2.57 eV for interstitial O (−, spin 1/2), 5.17 eV for O on Cd (2−), 3.23 eV for O on Hg (−, spin 1/2), 3.39 eV for the Hg vacancy (−, spin 1/2) and 4.74 eV for O on Cd (−, spin 1/2). Where a defect costs more at a greater charge, by these energies it never takes that charge with the Fermi level in the gap. Interstitial O (2−) has 3 Hg at 2.22 Å and 1 Cd at 2.32 Å.", "O on Hg (2+), O on Cd (2+), O on Cd (+), Hg on O (4+) and Hg on O (3+) are left out, since each doesn't hold that charge here, and takes electrons from the valence band or from distant atoms. O on Hg (4−), O on Hg (3−), O on Cd (4−), O on Cd (3−), Hg on O (2−), Hg on O (−), Cd on O (2−) and Cd on O (−) are left out, since each doesn't hold that charge here, and gives electrons to the conduction band or to distant atoms. Whether a defect holds a charge was tested only in PBEsol or r²SCAN, so a state that is left out might be held with the Fermi level between r²SCAN's band edge and HSE06's. Both limits lie beyond r²SCAN's own band edges, so such a state could pin the Fermi level sooner. A hole or an electron in a wide orbital that is made of a band's own states is taken to move with that band's edge from r²SCAN to HSE06. The formation energies above include that change, which is 1.32 eV for Cd on O (4+), 0.66 eV for Cd on O (3+, spin 1/2) and 0.66 eV for the Hg vacancy (−, spin 1/2). Far inside a band, a charge state that wasn't calculated can form first. So may one that the defect doesn't hold at the band's edge. Such a limit can therefore be too hopeful, by up to about 1 eV."]}, "run_times": {"this_property": ["Our DFT code, r²SCAN single point (6 atoms, 98 k-points): 15 s on 4 vCPUs (Intel Xeon).", "Our DFT code, HSE06 single point with band energies, 2 runs (6 atoms, 169 k-points): 24 s (bands at 1 k-point) and 40 s (bands at 3 k-points) on 16 vCPUs (AMD EPYC).", "Our DFT code, r²SCAN single point with band energies (6 atoms, 432 k-points, bands at 4 k-points): 6 s on 4 vCPUs (AMD EPYC).", "Our DFT code, r²SCAN DFPT Γ-point phonons, permittivity and Born charges with their ground state (6 atoms, 512 k-points, 1,352-point k-mesh for the density and further k-points of its own for the field's response): 15 min on 4 vCPUs (Intel Xeon Platinum 8488C).", "pydefect, finite-size charge corrections, 79 runs: 2 to 3 s each on 4 vCPUs, summing to 2.7 min.", "Its runs, timed or not, include those on the perfect crystal, and any on an element, but not those behind its hull of competing phases."]}}